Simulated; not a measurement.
{"formula": "Ca2Ir2GaAl3", "space_group": "Cm", "property": "optical response and colour of a metal", "method": {"name": "r²SCAN", "program": "dft", "known_error": "In our tests on 21 metals, its reflectance near 633 nm missed the measured one by 4 percentage points in the median, but by 19 to 28 in copper, TiN and AuAl₂, and in an earlier test by 38 in VN."}, "notes": ["The spectrum is that of independent particles, without local fields or spin–orbit coupling. The free electrons' damping isn't calculated, but taken as 0.1 eV. The transitions between bands are smeared by 0.1 eV, and their lifetimes, which would smooth peaks and dips, are left out.", "A reflectance is a flat surface's at normal incidence, and the colour is that of its mirror reflection in daylight. They and ε are means over polarisations. The film is free-standing and has that mean ε, and the sunlight is AM1.5G. The sphere is far smaller than the wavelength, and a value for a range is a mean over photon energy.", "The lowest plasmon is taken as the first energy at which ε₁ rises through zero with an ε₂ under 2, or under 5 if that zero is sharp. The strongest peak of energy loss can lie far higher. Over 8 eV ε₁ often grazes zero, so the plasmon can be many eV wide, and another zero could have counted. Its energy hasn't been tested against measurement."], "values": {"unscreened_plasma_energy_of_free_electrons_eV": 4.58, "least_unscreened_plasma_energy_over_polarisations_eV": 2.28, "polarisation_of_plasmon_and_onset": "in the direction in which the crystal conducts best", "lowest_plasmon_eV": 14.46, "interband_onset_eV": null, "reflectance_percent": {"450 nm": 43, "550 nm": 52, "633 nm": 62, "650 nm": 62}, "permittivity_at_633_nm": {"ε1": -9.1, "ε2": 11}, "interband_ε2": {"0.5 eV": 48, "0.75 eV": 35, "1 eV": 24, "1.25 eV": 21, "1.5 eV": 20, "2 eV": 9.3, "3 eV": 8.9, "5 eV": 4.6}, "plasmonic_quality_−ε1/ε2_at_633_nm": 0.85, "colour_CIELAB": {"L*": 78, "a*": 6, "b*": 10, "C*": 12}, "sunlight_absorbed_by_an_opaque_piece_percent": 41, "daylight_through_a_10_nm_film_percent": 45, "width_of_hyperbolic_range_eV": 0.0, "absorption_of_a_small_sphere_in_water_um2_per_um3": {"400 to 700 nm": 25, "700 to 1350 nm": 6.1}, "mean_interband_ε2_from_800_to_2500_nm": 28}, "structure": {"cell": {"a": 10.643, "b": 4.166, "c": 7.192, "beta": 90.21}, "sites": [["Ca", "2a", 0, 0, 0], ["Ca", "2a", 0.1137, 0, 0.5057], ["Ir", "2a", 0.2718, 0, 1.0014], ["Ir", "2a", 0.8394, 0, 0.5004], ["Ga", "2a", 0.3927, 0, 0.6959], ["Al", "2a", 0.3808, 0, 0.3131], ["Al", "2a", 0.729, 0, 0.1923], ["Al", "2a", 0.7298, 0, 0.8107]], "relaxed_in": "r²SCAN", "starting_structure": "a calculated one from the Open Quantum Materials Database"}, "ground_state": {"method": "r²SCAN", "program": "dft", "energy_above_hull_meV_per_atom": 48, "magnetic_order": "none"}, "notes_on_the_results": {"notes": ["The free electrons' plasma energy is 4.58 eV (5.4 along c, 5.4 along b and 2.3 along a). The plasmon is given for light polarised in the direction in which the crystal conducts best. That polarisation's ε₁ first rises through zero at 3.00 eV, but with an ε₂ of 7.7 that is too damped to count as a plasmon. The lowest zero that is sharp, or has little loss, is the plasmon at 14.46 eV.", "Up to 8 eV, the mean ε₂ of the transitions between bands has a local peak of 5.8 at 6.9 eV. For light polarised in the direction in which the crystal conducts best, the ε₂ of the transitions between bands is already over 1 at 0.3 eV, the lowest energy that is looked at, so no onset is given. A clear window, in which it stays under 1 just above the plasmon, is looked for only where the plasmon lies under 5 eV.", "At 633 nm, by axis, ε is −19 + 12i along b, −9.5 + 11i along c and 1.1 + 9.3i along a. Depending on the polarisation, the reflectance runs from 39 to 80%, a contrast of 41 points.", "Between 0.5 and 5 eV, a small sphere of it in water absorbs with its most prominent peak at 4.64 eV, where its cross-section for each volume is 77 μm² per μm³ and ε is −2.6 + 5.7i for the polarisation that absorbs most. The sphere's plasmon needs ε₁ near −3.5 and a small ε₂.", "From 4.66 eV to 7.21 eV, ε₁ is negative for one polarisation and positive for another, and that is the widest of several such stretches. But to count as hyperbolic it has to be larger in size than ε₂ in both, and no such range is 0.05 eV wide. Within that stretch it comes nearest at 4.96 eV, where ε is −1.9 + 5.1i along c and 1.6 + 4.2i along a."]}, "run_times": {"this_property": ["r²SCAN single point with independent-particle optics (8 atoms, 384 k-points, 107 bands, k·p interpolation between the k-points): 3.1 min on 4 vCPUs (AMD EPYC)."]}}